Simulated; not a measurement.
{"series": "Binding of C₂H₃O₂⁻, to give Ni(II) with n × acetate, at a net charge of +2 − n", "what_changes": "the number of ligands, n", "about": "These values are gathered from the members' own records, and the series may have further members that aren't given here. A pair of members is compared in the methods that have both. The methods disagree on it if two put it in opposite orders, each by more than any stated margin, and it's otherwise too close to tell if one is within that margin. Signs are counted likewise. A percentage is null where the mean size is within the margin. Agreement between methods doesn't show that they're right.", "quantities": [{"quantity": "log₁₀ K of binding, with 12 outer waters", "methods_and_checks": ["Single points in def2-TZVPD and SMD water, with any CCSD(T) in a local approximation (DLPNO) and near its basis limit, on B3LYP-D4's structures and vibrations of the lowest forms that a learned potential proposed, at 25 °C. Any CCSD(T) has ωB97M-V's outer waters. All methods share their arrangements, which scatter by about 6 kJ/mol a solute, so small differences between members may be chance. Against 553 binding constants that were measured, or follow from measured constants, ωB97M-V's values with 12 outer waters were 2.5 powers of ten off on average (50% of their mean size), with a mean error of +1.8. The other methods' average misses were: PBE0-D3(BJ) 3.3, r²SCAN-D4 2.9, CCSD(T) 2.5 (on 131). Between like-charged cases that differ only in the ion or the ligand, the 2741 changes were off by 67% of their measured mean size, and 92% of the 1754 of a power of ten or more had the right sign. Within one oxidation state, the 2708 changes were off by 67% of their measured mean size, and 92% of the 1736 of a power of ten or more had the right sign. The check of ωB97M-V, whose marks were 2 powers of ten, 50% and 85%, was missed."], "members": [{"member": "n = 1", "note": "[Ni(H₂O)₆]²⁺ + C₂H₃O₂⁻ ⇌ [Ni(C₂H₃O₂)(H₂O)₅]⁺ + H₂O.", "ωB97M-V": 4.0, "PBE0-D3(BJ)": 4.1, "r²SCAN-D4": 4.2}, {"member": "n = 2", "note": "[Ni(C₂H₃O₂)(H₂O)₅]⁺ + C₂H₃O₂⁻ ⇌ [Ni(C₂H₃O₂)₂(H₂O)₃] + 2 H₂O.", "ωB97M-V": 0.2, "PBE0-D3(BJ)": 0.7, "r²SCAN-D4": -0.1}, {"member": "n = 3", "note": "[Ni(C₂H₃O₂)₂(H₂O)₃] + C₂H₃O₂⁻ ⇌ [Ni(C₂H₃O₂)₃(H₂O)₃]⁻.", "ωB97M-V": 2.4, "PBE0-D3(BJ)": 2.6, "r²SCAN-D4": 2.9}], "agreement": {"margin": 0.5, "all methods": {"on_each_member's_sign": {"agree": 2, "disagree": 0, "too_close_to_tell": 1}, "on_each_pair's_order": {"agree": 3, "disagree": 0}}, "PBE0-D3(BJ) against ωB97M-V": {"on_each_member's_sign": {"agree": 2, "disagree": 0, "too_close_to_tell": 1}, "on_each_pair's_order": {"agree": 3, "disagree": 0}, "mean_difference": 0.267, "mean_absolute_difference_as_percent_of_the_mean_size": 12.1, "mean_absolute_difference_in_changes_between_members_as_percent_of_their_mean_size": 10.5}, "r²SCAN-D4 against ωB97M-V": {"on_each_member's_sign": {"agree": 2, "disagree": 0, "too_close_to_tell": 1}, "on_each_pair's_order": {"agree": 3, "disagree": 0}, "mean_difference": 0.133, "mean_absolute_difference_as_percent_of_the_mean_size": 15.2, "mean_absolute_difference_in_changes_between_members_as_percent_of_their_mean_size": 21.1}}}, {"quantity": "log₁₀ K of binding, with no outer waters", "methods_and_checks": ["Single points in def2-TZVPD and SMD water, with any CCSD(T) in a local approximation (DLPNO) and near its basis limit, on B3LYP-D4's structures and vibrations of the lowest forms that a learned potential proposed, at 25 °C. Each species' form was chosen by ωB97M-V, allowing for outer waters, and so needn't be its lowest without them, or in another method. Against 553 binding constants that were measured, or follow from measured constants, ωB97M-V's values with no outer waters were 9.3 powers of ten off on average (185% of their mean size), with a mean error of +9.3. The other methods' average misses were: PBE0-D3(BJ) 10.0, r²SCAN-D4 10.1, LC-ωPBE-D3(BJ) 10.4, CCSD(T) 9.1 (on 188). Between like-charged cases that differ only in the ion or the ligand, the 2741 changes were off by 121% of their measured mean size, and 93% of the 1754 of a power of ten or more had the right sign. Within one oxidation state, the 2708 changes were off by 120% of their measured mean size, and 93% of the 1736 of a power of ten or more had the right sign. The check of ωB97M-V, whose marks were 2 powers of ten, 50% and 85%, was missed."], "members": [{"member": "n = 1", "note": "[Ni(H₂O)₆]²⁺ + C₂H₃O₂⁻ ⇌ [Ni(C₂H₃O₂)(H₂O)₅]⁺ + H₂O.", "ωB97M-V": 8.0, "PBE0-D3(BJ)": 8.0, "r²SCAN-D4": 9.1, "LC-ωPBE-D3(BJ)": 7.8}, {"member": "n = 2", "note": "[Ni(C₂H₃O₂)(H₂O)₅]⁺ + C₂H₃O₂⁻ ⇌ [Ni(C₂H₃O₂)₂(H₂O)₃] + 2 H₂O.", "ωB97M-V": 6.0, "PBE0-D3(BJ)": 6.2, "r²SCAN-D4": 6.5, "LC-ωPBE-D3(BJ)": 6.6}, {"member": "n = 3", "note": "[Ni(C₂H₃O₂)₂(H₂O)₃] + C₂H₃O₂⁻ ⇌ [Ni(C₂H₃O₂)₃(H₂O)₃]⁻.", "ωB97M-V": 3.5, "PBE0-D3(BJ)": 4.1, "r²SCAN-D4": 5.1, "LC-ωPBE-D3(BJ)": 3.0}], "agreement": {"margin": 0.5, "all methods": {"on_each_member's_sign": {"agree": 3, "disagree": 0}, "on_each_pair's_order": {"agree": 3, "disagree": 0}}, "PBE0-D3(BJ) against ωB97M-V": {"on_each_member's_sign": {"agree": 3, "disagree": 0}, "on_each_pair's_order": {"agree": 3, "disagree": 0}, "mean_difference": 0.267, "mean_absolute_difference_as_percent_of_the_mean_size": 4.6, "mean_absolute_difference_in_changes_between_members_as_percent_of_their_mean_size": 13.3}, "r²SCAN-D4 against ωB97M-V": {"on_each_member's_sign": {"agree": 3, "disagree": 0}, "on_each_pair's_order": {"agree": 3, "disagree": 0}, "mean_difference": 1.07, "mean_absolute_difference_as_percent_of_the_mean_size": 18.3, "mean_absolute_difference_in_changes_between_members_as_percent_of_their_mean_size": 24.4}, "LC-ωPBE-D3(BJ) against ωB97M-V": {"on_each_member's_sign": {"agree": 3, "disagree": 0}, "on_each_pair's_order": {"agree": 3, "disagree": 0}, "mean_difference": -0.0333, "mean_absolute_difference_as_percent_of_the_mean_size": 7.4, "mean_absolute_difference_in_changes_between_members_as_percent_of_their_mean_size": 24.4}}}, {"quantity": "the product's shortest bond from the centre to that ligand, in Å", "methods_and_checks": ["B3LYP-D4 in C-PCM water, with no outer waters. Each species' form was chosen by ωB97M-V, allowing for outer waters, and so needn't be its lowest without them, or in another method."], "members": [{"member": "n = 1", "note": "In [Ni(C₂H₃O₂)(H₂O)₅]⁺.", "B3LYP-D4": 2.039}, {"member": "n = 2", "note": "In [Ni(C₂H₃O₂)₂(H₂O)₃].", "B3LYP-D4": 2.027}, {"member": "n = 3", "note": "In [Ni(C₂H₃O₂)₃(H₂O)₃]⁻.", "B3LYP-D4": 2.073}]}]}